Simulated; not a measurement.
{"formula": "AgSb(PO4)2", "space_group": "P-3", "property": "Mössbauer parameters", "of": {"nucleus": "121Sb"}, "method": {"name": "r²SCAN", "program": "dft", "known_error": "In our tests its isomer shifts missed 16 measured ones by 0.5 mm/s on average, and its quadrupole couplings missed 83 measured ones of various elements, three of them Sb's, by 10% in the median."}, "notes": ["The parameters are for atoms at rest. Velocities are for the γ ray of 37.13 keV. The coupling is eQVzz, for the ground level's tabulated quadrupole moment Q of −543 mb (Stone, IAEA, INDC(NDS)-0833, 2021).", "The isomer shift is against InSb, from the density at the nucleus by a straight line that is fitted to the measured shifts of 16 sites. In our tests that line put InSb itself at +0.47 mm/s, and not at zero. How well it ranks similar crystals hasn't been tested.", "Spin–orbit coupling is left out, which can move the gradients at and beside Sb. In our tests it moved some heavy elements' by next to nothing, and Bi's in Bi₂Se₃ by over half.", "The remaining notes are on the crystal's structure and ground state.", "r²SCAN puts Cu's and Ag's filled d levels too high, so such a compound's gap is typically 0.8 to 1.5 eV too narrow, and can close.", "With spin–orbit coupling a gap in r²SCAN is usually too narrow, so it needn't be nearer the real one than the gap without."], "structure": {"cell": {"a": 4.737, "c": 7.79}, "sites": [["Ag", "1a", 0, 0, 0], ["Sb", "1b", 0, 0, 0.5], ["P", "2d", "1/3", "2/3", 0.2721], ["O", "2d", "1/3", "2/3", 0.0821], ["O", "6g", 0.0422, 0.3488, 0.348]], "relaxed_in": "r²SCAN", "starting_structure": "a calculated one from the Alexandria database"}, "values": {"sites": {"Sb": {"isomer_shift_mm_per_s": 9.29, "quadrupole_coupling_mm_per_s": 0.87, "Vzz_1e21_V_per_m2": -1.99, "asymmetry": 0, "Vzz_axis": "along c"}}}, "ground_state": {"method": "r²SCAN", "program": "dft", "energy_above_hull_meV_per_atom": 28, "magnetic_order": "none"}, "notes_on_the_results": {"notes": ["By Löwdin's projections, Sb's valence shell holds 0.92 s and 1.67 p electrons, of which the p orbital along the axis of Vzz holds 0.57 electrons, and the two across it 0.55 each on average. These counts move charge from anions to cations, so they compare only between sites with like neighbours, and to about 0.03 electron. In our tests an imbalance of under 0.2 electron followed the gradient poorly. In a few test crystals an s electron was worth about −19 mm/s of shift, and a p electron +1."]}, "run_times": {"this_property": ["r²SCAN single point with electric field gradients (12 atoms, 288 k-points): 12 s on 4 vCPUs (AMD EPYC).", "r²SCAN single point (12 atoms, 288 k-points): 11 s on 4 vCPUs (AMD EPYC).", "Together these used 92 vCPU-seconds."]}}